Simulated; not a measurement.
{"formula": "Ca2Rh2CuSi3", "space_group": "Amm2", "property": "optical response and colour of a metal", "method": {"name": "r²SCAN", "program": "dft", "known_error": "In our tests on 21 metals, its reflectance near 633 nm missed the measured one by 4 percentage points in the median, but by 19 to 28 in copper, TiN and AuAl₂, and in an earlier test by 38 in VN."}, "notes": ["The spectrum is that of independent particles, without local fields or spin–orbit coupling. The free electrons' damping isn't calculated, but taken as 0.1 eV. The transitions between bands are smeared by 0.1 eV, and their lifetimes, which would smooth peaks and dips, are left out.", "A reflectance is a flat surface's at normal incidence, and the colour is that of its mirror reflection in daylight. They and ε are means over polarisations. The film is free-standing and has that mean ε, and the sunlight is AM1.5G. The sphere is far smaller than the wavelength, and a value for a range is a mean over photon energy.", "The lowest plasmon is taken as the first energy at which ε₁ rises through zero with an ε₂ under 2, or under 5 if that zero is sharp. The strongest peak of energy loss can lie far higher. Over 8 eV ε₁ often grazes zero, so the plasmon can be many eV wide, and another zero could have counted. Its energy hasn't been tested against measurement."], "values": {"unscreened_plasma_energy_of_free_electrons_eV": 3.13, "polarisation_of_plasmon_and_onset": "none, as they are those of the mean ε", "lowest_plasmon_eV": 16.21, "interband_onset_eV": null, "reflectance_percent": {"450 nm": 50, "550 nm": 51, "633 nm": 55, "650 nm": 56}, "permittivity_at_633_nm": {"ε1": -2.4, "ε2": 17}, "interband_ε2": {"0.5 eV": 39, "0.75 eV": 32, "1 eV": 27, "1.25 eV": 26, "1.5 eV": 25, "2 eV": 17, "3 eV": 8.8, "5 eV": 6.0}, "plasmonic_quality_−ε1/ε2_at_633_nm": 0.14, "colour_CIELAB": {"L*": 77, "a*": 1, "b*": 3, "C*": 3}, "sunlight_absorbed_by_an_opaque_piece_percent": 46, "daylight_through_a_10_nm_film_percent": 31, "width_of_hyperbolic_range_eV": 0.0, "absorption_of_a_small_sphere_in_water_um2_per_um3": {"400 to 700 nm": 21, "700 to 1350 nm": 4.9}, "mean_interband_ε2_from_800_to_2500_nm": 30}, "structure": {"cell": {"a": 4.096, "b": 4.158, "c": 16.534}, "sites": [["Ca", "2a", 0, 0, 0], ["Ca", "2b", 0.5, 0, 0.2022], ["Rh", "2a", 0, 0, 0.3499], ["Rh", "2b", 0.5, 0, 0.8516], ["Cu", "2a", 0, 0, 0.6354], ["Si", "2a", 0, 0, 0.7778], ["Si", "2b", 0.5, 0, 0.4246], ["Si", "2b", 0.5, 0, 0.569]], "relaxed_in": "r²SCAN", "starting_structure": "a calculated one, made by putting other elements into a structure from the Materials Project or the Crystallography Open Database and relaxing it with the learned potential PET-OMat"}, "ground_state": {"method": "r²SCAN", "program": "dft", "energy_above_hull_meV_per_atom": 0, "magnetic_order": "none"}, "notes_on_the_results": {"notes": ["The free electrons' plasma energy is 3.13 eV (3.1 along a, 3.1 along b and 3.2 along c). The mean ε₁ first rises through zero at 0.50 eV, but with an ε₂ of 46 that is too damped to count as a plasmon. The lowest zero that is sharp, or has little loss, is the plasmon at 16.21 eV.", "Up to 8 eV, the mean ε₂ of the transitions between bands has a local peak of 41 at 0.6 eV. It is already over 1 at 0.3 eV, the lowest energy that is looked at, so no onset is given. A clear window, in which it stays under 1 just above the plasmon, is looked for only where the plasmon lies under 5 eV.", "At 633 nm, by axis, ε is −0.01 + 16i along a, 3.2 + 19i along b and −10 + 16i along c. Depending on the polarisation, it reflects 51% along a, 50% along b and 66% along c, a contrast of 15 points by the unrounded values.", "Between 0.5 and 5 eV, a small sphere of it in water absorbs with its most prominent peak at 2.96 eV, where its cross-section for each volume is 38 μm² per μm³ and ε is −2.5 + 4.7i for the polarisation that absorbs most. By 5 eV that cross-section has risen further, to 58. The sphere's plasmon needs ε₁ near −3.5 and a small ε₂.", "From 0.72 eV to 3.28 eV, ε₁ is negative for one polarisation and positive for another, and that is the widest of several such stretches. But to count as hyperbolic it has to be larger in size than ε₂ in both, and no such range is 0.05 eV wide. Within that stretch it comes nearest at 1.68 eV, where ε is −1.8 + 22i along a, 9.3 + 19i along b and −13 + 27i along c."]}, "run_times": {"this_property": ["r²SCAN single point with independent-particle optics (8 atoms, 448 k-points, 224-point k-mesh for the optics, 106 bands, k·p interpolation between the k-points): 86 s on 4 vCPUs (AMD EPYC)."]}}